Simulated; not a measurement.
{"formula": "Ni6ZnAl", "space_group": "P-6m2", "property": "orbital make-up of the electronic states", "method": {"name": "r²SCAN, with Löwdin's projections of the states", "program": "our DFT code", "known_error": "In our tests on 61 crystals, our DFT code and VASP agreed within 0.05 eV on a centre and 1 point on a share nine times in ten, but another choice of orbitals often changes a share by 10 to 60% of itself, and typically moves a centre by 0.1 eV, or by 0.3 for an early metal's d and 0.7 for a metal's p."}, "notes": ["Our DFT code projects the states on free atoms' orbitals, made orthogonal by Löwdin's method, and our own script averages over energy, so counts and shares are approximate.", "A shell's centre is the mean energy of the middle 80% of its filled states, over all its element's atoms, and its marks are the means around their 10% and 90% points. Its count includes its share of the bonds, so a formally empty shell has one too.", "In our tests against measurement (in arXiv:1505.05245 and arXiv:2007.11150), r²SCAN put the d states of Zn and Cd 1.6 to 3.2 eV too high.", "Energies are from the Fermi level, and states are counted down to −12 eV, or −17 for Zn 3d and Al 3p. A shell may have gaps between its marks, so its centre is a mean and needn't be a level. Weight in a distant band can pull a mark far out, and the centre too.", "Densities of states are of both spins, and are converged to about 5%, except beside narrow peaks and in dips. Those at the Fermi level are averaged over about 0.1 eV, so beside a steep edge they take in its tail.", "The rest of the states lies in shells that aren't named, such as most elements' outer s, or in no orbital, as between the atoms. Most metals' empty p shells aren't projected on, so their neighbours' counts and shares take in part of that weight.", "The remaining notes are on the crystal's structure and ground state.", "r²SCAN can give a metal moments that are too large, or that the real one lacks, and can choose the wrong order."], "caution": "The crystal's structure or ground state is in some doubt; see the notes after the results.", "values": {"filled_shells": {"Ni 3d": {"electrons_per_atom": 8.9, "centre_eV": -2.04, "lower_mark_eV": -3.8, "upper_mark_eV": -0.7}, "Zn 3d": {"electrons_per_atom": 10.0, "centre_eV": -7.26, "lower_mark_eV": -7.4, "upper_mark_eV": -6.4}, "Al 3p": {"electrons_per_atom": 2.6, "centre_eV": -4.2, "lower_mark_eV": -7.4, "upper_mark_eV": -1.4}}, "states_at_the_fermi_level_per_eV_per_atom": 0.63, "mean_states_per_eV_per_atom_in_ranges_from_the_fermi_level": {"−1.5 to 0 eV": 1.78, "−0.3 to 0 eV": 0.68, "0 to 0.3 eV": 0.86, "0 to 1.5 eV": 0.46}, "shares_at_the_fermi_level_percent": {"Ni 3d": 85, "Al 3p": 3, "the rest": 12}, "states_at_the_fermi_level_per_eV_per_atom_of_its_element": {"Ni 3d": 0.71, "Zn 3d": 0.011, "Al 3p": 0.17}}, "structure": {"cell": {"a": 5.014, "c": 4.049}, "sites": [["Ni", "3j", 0.5028, 0.4972, 0], ["Ni", "3k", 0.8311, 0.1689, 0.5], ["Zn", "1a", 0, 0, 0], ["Al", "1d", "1/3", "2/3", 0.5]], "relaxed_in": "r²SCAN", "starting_structure": "a calculated one from the Open Quantum Materials Database"}, "ground_state": {"method": "r²SCAN", "program": "our DFT code", "energy_above_hull_meV_per_atom": 25, "magnetic_order": "ferromagnetic"}, "notes_on_the_results": {"notes": ["Within 1.5 eV of the Fermi level the density of states, per eV and atom and averaged over about 0.1 eV, is highest (2.81) at −1.15 eV. It stays above half of that from −2.03 to −0.58 eV, which reaches beyond those 1.5 eV. Within 1.5 eV of the Fermi level it is lowest (0.31) at +0.60 eV.", "The remaining notes are on the crystal's structure and ground state.", "Another structure of this formula, one from Alexandria in space group P4/mmm, lies 13 meV per atom below the crystal."]}, "run_times": {"this_property": ["Our DFT code, r²SCAN single point with density of states (8 atoms, 576 k-points, 3,600-point k-mesh for the density of states, spin-polarised): 74 s on 16 vCPUs (Intel Xeon)."]}}